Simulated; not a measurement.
{"formula": "LiH", "space_group": "Fm-3m", "property": "sound speeds, the Debye temperature, and rough estimates of the thermal conductivity", "method": {"name": "Christoffel's equation for sound, starting from the crystal as relaxed in BLYP", "program": "dft", "run_in": "BLYP", "by_quantity": ["Debye temperature, longitudinal speed of sound, transverse speed of sound: BLYP, from the elastic constants"], "in_general": "The elastic constants, from strained cells in the ground state's own method, give the speeds and the Debye temperature. Cahill's model gives the conductivity of a glass, and Slack's formula a rough one for the crystal, with no scattering calculated and the anharmonicity guessed from Poisson's ratio. In our test on 51 measured crystals, with r²SCAN's elastic constants, Slack's was typically off by a factor of 2.6, either way. The ground state's own program gives the stresses. Our own scripts fit the elastic constants to them, and apply the published formulas."}, "values": {"longitudinal_sound_speed_of_a_polycrystal_in_km/s": 10.38, "shear_sound_speed_of_a_polycrystal_in_km/s": 6.96, "Debye_mean_of_the_sound_speeds_in_km/s": 7.52, "highest_sound_speed_in_any_direction_in_km/s": 11.25, "lowest_sound_speed_in_any_direction_in_km/s": 5.75, "acoustic_impedance_of_a_polycrystal_in_MRayl": 8.4, "Debye_temperature_from_the_elastic_constants_in_K": 1113, "least_lattice_thermal_conductivity_at_300_K_by_Cahill's_model_in_W/(m_K)": 1.87, "lattice_thermal_conductivity_at_300_K_by_Slack's_formula_in_W/(m_K)": 88.1}, "structure": {"cell": {"a": 4.026}, "sites": [["Li", "4a", 0, 0, 0], ["H", "4b", 0.5, 0.5, 0.5]], "relaxed_in": "BLYP", "starting_structure": "a measured one, of the deuterated compound, from the Crystallography Open Database"}, "notes_on_the_results": {"notes": ["Sound, from the elastic constants by the DFT code's BLYP: in a polycrystal 10.38 km/s lengthwise and 6.96 in shear, from a bulk modulus of 34.9 GPa, a shear modulus of 39.2 GPa and a density of 0.81 g/cm³. Its acoustic impedance is 8.4 MRayl.", "The three waves' speeds in km/s are 9.33, 7.92 and 7.92 along a. Over all directions they range from 5.75 to 11.25.", "Debye temperature: 1113 K, from a mean speed of 7.52 km/s, which is over the single crystal's directions and weights the slowest waves most.", "Cahill's model gives 1.87 W/(m K) at 300 K for the conductivity that its lattice would have as a glass, which is roughly the least that it could have.", "Slack's formula gives 88 W/(m K) at 300 K, for 2 atoms in the primitive cell and a Grüneisen parameter of 0.95, which is only guessed from Poisson's ratio, 0.09. No scattering of phonons was calculated."]}, "run_times": {"this_calculation": ["BLYP relaxation in a fixed cell for the elastic constants, 2 runs (2 atoms, 10×10×10 k-mesh, 1 step): 1 s each on 4 vCPUs (Intel Xeon)."]}}